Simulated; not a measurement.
{"formula": "Ba3InBi3", "space_group": "P6_3/m", "property": "effective masses", "method": {"name": "r²SCAN+rVV10 without spin–orbit coupling or phonons, as the bare bands' conductivity masses, averaged over each edge's carriers at 300 K", "program": "The DFT code and BoltzTraP2 26.3.1", "known_error": "Without spin–orbit coupling, masses in compounds of Tl, Pb, Bi, Po or At can be far off, and in our tests on two lead chalcogenides were about four times the measured ones or more."}, "notes": ["A carrier's mass is the harmonic mean over directions.", "The distance to the next band is the least at one k-point, among the states within 0.1 eV of the edge.", "A density-of-states mass gives the effective density of states at 300 K, and can lie under the conductivity mass where a band isn't parabolic.", "Spin–orbit coupling on its heavy atoms can change the masses markedly.", "Coordinates of k are in the reciprocal axes of the conventional cell.", "The remaining notes are on the crystal's structure and ground state.", "Without spin–orbit coupling, the gap in r²SCAN+rVV10 of a compound of Pb, Bi or Po can be far wider than the real one, as it is in PbTe and Bi₂Te₃.", "With spin–orbit coupling a gap in r²SCAN+rVV10 is usually too narrow, so it needn't be nearer the real one than the gap without."], "caution": "The crystal's structure or ground state is in some doubt; see the notes after the results.", "values": {"electron_mass_mₑ": 0.38, "electron_masses_by_direction_mₑ": {"in the ab plane": 0.34, "along c": 0.48}, "electron_density_of_states_mass_mₑ": 0.33, "effective_density_of_conduction_states_at_300_K_per_cm3": 4.8e+18, "conduction_bottom_at": "Γ", "distance_to_the_next_conduction_band_eV": 0.21, "hole_mass_mₑ": 0.52, "hole_masses_by_direction_mₑ": {"in the ab plane": 1.2, "along c": 0.24}, "hole_density_of_states_mass_mₑ": 2.4, "effective_density_of_valence_states_at_300_K_per_cm3": 9.4e+19, "valence_top_at": "near k = (0.38, 0.08, 0)", "distance_to_the_next_valence_band_eV": 0.06}, "structure": {"cell": {"a": 10.226, "c": 7.217}, "sites": [["Ba", "6h", 0.3636, 0.062, 0.25], ["In", "2c", "1/3", "2/3", 0.25], ["Bi", "6h", 0.0674, 0.6931, 0.25]], "relaxed_in": "r²SCAN+rVV10", "starting_structure": "a calculated one from the Alexandria database"}, "ground_state": {"method": "r²SCAN+rVV10", "program": "dft", "energy_above_hull_meV_per_atom": 99, "magnetic_order": "none"}, "notes_on_the_results": {"notes": ["The remaining notes are on the crystal's structure and ground state.", "The crystal lies 99 meV per atom above another structure of this formula, one built by analogy with a form of Ba₃InAs₃, in space group Pnma."]}, "run_times": {"this_property": ["r²SCAN+rVV10 single point with band energies, 6 runs (14 atoms, 45 k-points): from 5 s (bands at 16 k-points) to 86 s (bands at 320 k-points) on 16 vCPUs, summing to 3.2 min.", "r²SCAN+rVV10 single point with band energies (14 atoms, 45 k-points, bands at 1 k-point): 19 s on 4 vCPUs (Intel Xeon).", "BoltzTraP2, band interpolation and Boltzmann transport (14 atoms, 7 bands, 512 irreducible k-points): 16 s on 4 vCPUs (AMD EPYC).", "Together these used 53 vCPU-minutes."]}}